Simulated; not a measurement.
{"formula": "La3Cu3Ga", "space_group": "Cmcm", "property": "plasma frequency and Fermi velocity", "method": {"name": "r²SCAN", "program": "The DFT code and BoltzTraP2 26.3.1", "known_error": "In our tests on 28 metals, its plasma frequencies missed the measured ones by 13% in the median and were mostly too high, most of all in the magnets Fe and FeSn, at 1.7 and 2.6 times the measured."}, "notes": ["BoltzTraP2 interpolated the bands from 2106 irreducible k-points. The sums over the Fermi surface are at 300 K, without spin–orbit coupling. The plasma frequency is Drude's, unscreened. All electrons are taken to have one mean free path λ, which isn't calculated. Correlations that make electrons heavier are left out."], "structure": {"cell": {"a": 4.332, "b": 10.605, "c": 13.849}, "sites": [["La", "4c", 0, 0.0029, 0.25], ["La", "8f", 0, 0.2874, 0.1009], ["Cu", "4c", 0, 0.6986, 0.25], ["Cu", "8f", 0, 0.4293, 0.5889], ["Ga", "4a", 0, 0, 0]], "relaxed_in": "r²SCAN", "starting_structure": "a calculated one from the Alexandria database"}, "values": {"plasma_frequency_eV": 2.51, "rms_fermi_velocity_1e5_m_per_s": 2.49, "resistivity_times_mean_free_path_1e-16_ohm_m2": 21.8, "lowest_plasma_frequency_eV": 2.2, "highest_plasma_frequency_eV": 2.84, "resistivity_times_mean_free_path_along_best_axis_1e-16_ohm_m2": 17.8, "resistivity_times_mean_free_path_along_worst_axis_1e-16_ohm_m2": 25.1}, "ground_state": {"method": "r²SCAN", "program": "dft", "energy_above_hull_meV_per_atom": 37, "magnetic_order": "none"}, "notes_on_the_results": {"notes": ["The plasma frequency is 2.84 eV along a, 2.44 along c and 2.20 along b, with a root mean square of 2.51. On their own k-mesh, these sums have 0.88 states per eV and atom at the Fermi level.", "The resistivity times λ is 17.8 × 10⁻¹⁶ Ω m² along a, 24.0 along c and 25.1 along b, with a harmonic mean of 21.8."]}, "run_times": {"this_property": ["r²SCAN single point with band energies, 11 runs (14 atoms, 180 k-points): from 11 s (bands at 60 k-points) to 2.1 min (bands at 836 k-points) on 16 vCPUs, summing to 13 min.", "BoltzTraP2, band interpolation and Boltzmann transport, 5 runs (14 atoms): from 2 s (9 bands, 60 irreducible k-points) to 23 s (10 bands, 2,106 irreducible k-points) on 4 vCPUs (Intel Xeon), summing to 36 s.", "Together these used 3.4 vCPU-hours."]}}